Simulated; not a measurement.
{"formula": "BiSI", "space_group": "Pnma", "property": "the band gap in LAK, TASK, mTASK or HLE17, semilocal stand-ins for a hybrid", "method": {"name": "a meta-GGA made for gaps, starting from the crystal as relaxed in r²SCAN+rVV10", "program": "VASP 6.6.1", "settings": {"functional": "LAK"}, "run_in": "LAK", "in_general": "Each meta-GGA is self-consistent on the ground state's structure and magnetic order, without spin–orbit coupling. In our tests against measured gaps, mean errors for s–p semiconductors and wide-gap insulators were: TASK +0.1 and −0.5 eV, mTASK +0.4 and +0.5, LAK −0.2 and −2.4, HLE17 −0.3 and −1.7, and r²SCAN −0.6 and −2.5. All were low for oxides with empty d shells, and TASK averaged −0.7 in oxides and fluorides. VASP gives the levels, and our own scripts find the band edges. Any check in GPAW calls Libxc through a wrapper of our own for LAK and HLE17, and makes some of its PAW files afresh."}, "values": {"band_gap_in_LAK_in_eV": 2.32, "excess_of_the_least_direct_gap_over_the_band_gap_in_LAK_in_eV": 0.02}, "structure": {"cell": {"a": 8.578, "b": 4.174, "c": 10.357}, "sites": [["Bi", "4c", 0.1298, 0.25, 0.1232], ["S", "4c", 0.3409, 0.25, 0.4521], ["I", "4c", 0.5094, 0.25, 0.8287]], "relaxed_in": "r²SCAN+rVV10", "starting_structure": "a measured one from the Crystallography Open Database"}, "notes_on_the_results": {"notes": ["Band gap in LAK, by VASP, on the structure that r²SCAN+rVV10 gave: 2.32 eV, indirect, from a point near k = (0, 0, 0.42) to a point near k = (0.25, 0, 0.42). At their nearest, the two edges' k-points lie 0.18 Å⁻¹ apart. The least direct gap is 2.34 eV, at a point near k = (0.2, 0, 0.4). Here k is in the reciprocal axes of the conventional cell.", "Band gap in r²SCAN+rVV10 itself, by our DFT code in the ground state: 2.07 eV, indirect, from a point near k = (0, 0, 0.41) to a point near k = (0.25, 0, 0.42)."]}, "run_times": {"this_calculation": ["VASP, LAK ground state and band-edge search (12 atoms, 36 k-points): 12 min on 16 vCPUs (Intel Xeon)."]}}